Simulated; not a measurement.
{"material": "amorphous SiO₂/largely crystalline HfO₂ with an oxide layer of 75% Ga and 25% Nb", "family": "dipole layers between amorphous silica and largely crystalline hafnia", "design": {"dopant": "Nb", "codopant": "Ga", "share": 75}, "added_cations_1e14_per_cm2": {"Ga": 5.44, "Nb": 1.81}, "method": "Learned potentials made this structure. NEP89 quenched the two films, and PET-MAD relaxed them, and then, with every mass set to 25 u, melted the middle of the stack at 5000 K, held it at 3200 K for 4.5 ps, cooled it to 1400 K in 9 ps and then to 100 K, and relaxed it. r²SCAN at 500 eV (PAW, Γ point, dipole correction) then relaxed it for up to 12 steps, towards 0.12 eV/Å. Atoms tagged 0 stayed where the potentials put them, and those tagged 2 moved as one body. The undoped stacks' and crystalline oxides' values were calculated beforehand in the DFT code, with the same PAW files. A threshold shift is the vacuum step of a blank, which is the same stack with a layer of HfO₂, less this stack's.", "check_against_measurements": "This method missed its check: for six elements, differences between mean shifts were 0.32 V off, where 0.25 was allowed and predicting no change gives 0.44. That supports a large change's direction, and not its size. The other quantities are unchecked. No measured shift was compared for Ga. No measured shift was compared for Nb.", "limits": "There is no silicon channel, gate metal or fixed charge, and the layer was put at the interface by hand. The potentials have no explicit long-range electrostatics. PET-MAD's energies favour large dipoles more than r²SCAN's do, so it probably exaggerates differences between layers. The slab's free faces can set its gap. The melt's height is fixed by an assumed volume for each oxide, which the added thickness mostly repeats.", "note": "This is one small glass. Its step scatters from glass to glass by 0.6 to 1.2 V, depending on the layer, so only the mean of many is a prediction. A state's shares are as the DFT code divides it among the atoms, and another division would give other shares.", "zero_of_the_shifts": "The blank only adds HfO₂ to HfO₂, which should shift nothing, yet its vacuum step lies 0.26 ± 0.05 V from that of the stack with no layer, for an unknown cause. So the zero of these shifts is unsure by about that much, and those from the blank were mostly more negative than the measured ones.", "threshold_shift_of_all_cells_V": {"mean": 0.107, "standard_error": 0.062, "cells": 126, "mean_from_the_stack_with_no_layer": 0.369}, "r2SCAN": {"vacuum_step_hafnia_less_silica_eV": -1.837, "slab_gap_eV": 3.716, "highest_filled_state_shares": {"O": 0.95, "Si": 0.03, "Hf": 0.0, "Ga": 0.02, "Nb": 0.0}, "lowest_empty_state_shares": {"O": 0.33, "Si": 0.0, "Hf": 0.12, "Ga": 0.01, "Nb": 0.54}, "threshold_shift_V": 0.547, "largest_force_left_eV_per_angstrom": 0.393, "dopants": {"Ga": {"effective_coordination_number": 3.88, "oxygen_bond_angstrom": 1.858, "share_of_its_oxygens_on_Si": 0.57, "share_of_its_oxygens_on_Hf": 0.52}, "Nb": {"effective_coordination_number": 4.41, "oxygen_bond_angstrom": 1.918, "share_of_its_oxygens_on_Si": 0.0, "share_of_its_oxygens_on_Hf": 0.9}}, "Si_O_Si_bridges": 42, "oxygens_on_one_Si": 13, "O_O_bonds": 0}, "structure_from_the_learned_potentials": {"cell_angstrom": [10.5, 10.5, 29.0], "elements": "O O O Si O Si Si Si Si O O O Si O O Si O O Si O Si O O Si O Si O Si O Si O O O O O Si O O Si O Si O O O O O O Si O O O O O O O Si O Si Si Si Si O Si O O O O O Si O O O O Hf O Hf Hf O O O O O O O O O Hf Hf O O O Hf O Hf O O O O Hf O Hf O O O Hf O Hf Hf O O O O Hf Hf Hf O Hf Hf O Hf O O O Hf Hf Hf O O O Hf O Hf O O O O O O O O Hf O O O O O Ga Ga O Ga O O Ga O O Nb O O Ga O O O Ga O O Nb", "tags": "1010011110010111110000110000100011111101010100100001000111101011010101002212212212222111212111222221221121112122122111121111221212211121211112221111111111111111111111", "positions_angstrom": [[2.734, 5.273, 10.405], [8.64, 5.703, 7.584], [2.24, 9.777, 9.142], [5.654, 4.928, 6.774], [6.681, 10.021, 8.884], [5.99, 0.945, 9.156], [9.567, 3.782, 10.758], [2.42, 6.436, 11.523], [1.604, 4.818, 9.294], [6.353, 4.644, 8.221], [8.553, 8.902, 7.466], [7.938, 5.052, 16.611], [1.719, 0.686, 8.565], [9.552, 2.221, 10.459], [9.042, 6.595, 11.716], [7.62, 6.594, 16.342], [4.755, 0.82, 10.195], [7.923, 3.185, 14.25], [2.967, 1.622, 5.996], [2.766, 3.223, 5.685], [8.082, 9.222, 8.963], [2.188, 3.916, 8.054], [7.969, 7.878, 9.801], [1.428, 1.133, 11.499], [8.873, 7.211, 5.437], [7.969, 4.474, 8.431], [9.904, 9.843, 5.425], [2.728, 4.519, 6.639], [1.232, 2.523, 12.24], [0.227, 0.651, 5.966], [0.451, 7.987, 6.807], [4.494, 1.259, 5.503], [0.042, 3.357, 14.592], [8.951, 10.313, 9.823], [8.357, 4.506, 9.973], [2.788, 8.319, 9.431], [1.498, 1.522, 9.902], [6.291, 7.227, 11.62], [8.563, 2.838, 6.043], [0.332, 0.036, 11.895], [8.208, 5.837, 6.013], [7.103, 1.816, 9.935], [2.876, 1.287, 7.59], [4.979, 9.484, 12.155], [8.455, 3.114, 7.657], [5.592, 3.574, 5.909], [1.304, 5.841, 12.647], [9.53, 8.482, 6.253], [0.432, 0.506, 7.582], [6.58, 5.996, 5.966], [1.726, 0.815, 5.304], [1.84, 7.677, 10.633], [4.114, 5.325, 6.9], [0.811, 6.047, 8.593], [7.326, 1.817, 5.628], [7.866, 7.653, 11.419], [8.126, 8.907, 12.376], [4.449, 0.493, 11.776], [4.871, 7.982, 11.525], [1.43, 6.865, 7.341], [8.409, 1.136, 10.597], [1.761, 5.754, 6.19], [9.209, 4.106, 13.917], [0.485, 4.204, 10.219], [8.563, 4.352, 5.358], [3.76, 6.994, 12.256], [5.712, 1.647, 7.742], [4.307, 8.195, 9.996], [5.797, 2.002, 6.171], [9.091, 0.44, 14.525], [2.737, 7.598, 7.971], [9.898, 2.016, 5.662], [8.223, 3.009, 21.883], [9.697, 10.008, 23.267], [6.878, 9.868, 17.886], [9.698, 3.008, 23.267], [1.859, 8.258, 22.164], [9.602, 8.143, 19.26], [0.492, 4.756, 23.635], [2.972, 6.508, 21.88], [8.818, 7.722, 16.451], [5.693, 6.51, 21.686], [8.551, 1.259, 23.696], [3.3, 4.758, 23.694], [8.221, 6.511, 21.883], [3.725, 1.381, 16.16], [5.649, 3.101, 19.555], [5.38, 0.265, 16.716], [0.492, 8.259, 23.638], [9.733, 4.652, 19.363], [5.692, 10.008, 21.686], [10.268, 1.735, 15.902], [0.69, 2.151, 17.695], [0.138, 6.37, 19.626], [0.446, 3.007, 21.679], [5.741, 1.258, 23.642], [2.975, 3.008, 21.879], [8.552, 8.26, 23.696], [4.446, 3.007, 23.27], [6.985, 8.293, 20.092], [7.11, 1.26, 22.171], [3.299, 1.259, 23.693], [6.698, 7.019, 17.713], [9.511, 1.083, 19.723], [7.111, 4.759, 22.169], [8.094, 0.94, 12.179], [5.768, 9.922, 19.646], [0.353, 10.063, 19.45], [0.443, 10.007, 21.68], [6.876, 4.761, 20.052], [0.444, 6.509, 21.681], [8.553, 4.761, 23.695], [5.946, 6.58, 19.569], [7.108, 8.26, 22.173], [1.862, 4.757, 22.164], [3.682, 2.872, 19.23], [4.32, 2.516, 14.519], [2.71, 1.606, 18.033], [1.59, 1.322, 19.985], [4.443, 10.008, 23.27], [1.628, 8.31, 19.976], [5.463, 3.855, 15.217], [1.759, 4.686, 19.987], [2.762, 8.213, 18.15], [1.86, 1.259, 22.163], [9.697, 6.509, 23.267], [1.528, 8.1, 16.355], [5.741, 4.758, 23.64], [2.598, 3.683, 17.12], [4.444, 6.507, 23.27], [5.696, 3.008, 21.685], [7.065, 3.325, 16.255], [4.66, 5.088, 19.098], [6.019, 2.472, 17.702], [3.299, 8.258, 23.692], [4.406, 0.369, 18.518], [0.492, 1.259, 23.635], [6.531, 1.279, 20.1], [6.476, 6.92, 15.226], [9.842, 9.938, 17.405], [10.477, 2.752, 19.597], [2.971, 10.009, 21.88], [8.22, 10.009, 21.883], [5.74, 8.258, 23.645], [2.855, 0.489, 11.95], [4.467, 8.996, 16.477], [10.096, 6.754, 13.147], [5.093, 7.285, 16.321], [4.489, 8.143, 19.309], [8.397, 8.803, 17.981], [1.006, 0.154, 15.415], [10.351, 8.409, 13.947], [1.447, 3.933, 13.263], [1.576, 6.428, 18.241], [9.463, 4.048, 12.337], [0.167, 9.067, 15.786], [8.613, 2.148, 16.702], [6.289, 1.23, 15.176], [7.55, 1.331, 13.857], [9.309, 5.639, 14.376], [1.936, 10.099, 18.117], [3.721, 6.49, 17.185], [9.498, 9.953, 12.921], [2.981, 3.801, 14.086], [5.055, 1.576, 12.834], [2.908, 4.908, 18.372]]}, "structure_after_r2SCAN": {"cell_angstrom": [10.5, 10.5, 29.0], "elements": "O O O Si O Si Si Si Si O O O Si O O Si O O Si O Si O O Si O Si O Si O Si O O O O O Si O O Si O Si O O O O O O Si O O O O O O O Si O Si Si Si Si O Si O O O O O Si O O O O Hf O Hf Hf O O O O O O O O O Hf Hf O O O Hf O Hf O O O O Hf O Hf O O O Hf O Hf Hf O O O O Hf Hf Hf O Hf Hf O Hf O O O Hf Hf Hf O O O Hf O Hf O O O O O O O O Hf O O O O O Ga Ga O Ga O O Ga O O Nb O O Ga O O O Ga O O Nb", "tags": "1010011110010111110000110000100011111101010100100001000111101011010101002212212212222111212111222221221121112122122111121111221212211121211112221111111111111111111111", "positions_angstrom": [[2.796, 5.26, 10.349], [8.64, 5.703, 7.584], [2.254, 9.776, 9.139], [5.654, 4.928, 6.774], [6.681, 10.021, 8.884], [6.041, 0.974, 9.158], [9.625, 3.784, 10.79], [2.528, 6.407, 11.486], [1.623, 4.82, 9.28], [6.353, 4.644, 8.221], [8.553, 8.902, 7.466], [8.464, 4.535, 16.424], [1.719, 0.686, 8.565], [9.572, 2.2, 10.694], [9.124, 6.487, 11.651], [8.305, 6.066, 15.906], [4.874, 0.874, 10.272], [8.209, 2.963, 14.132], [2.967, 1.622, 5.996], [2.766, 3.223, 5.685], [8.082, 9.222, 8.963], [2.188, 3.916, 8.054], [8.041, 7.906, 9.846], [1.507, 1.005, 11.456], [8.873, 7.211, 5.437], [7.969, 4.474, 8.431], [9.904, 9.843, 5.425], [2.728, 4.519, 6.639], [1.309, 2.269, 12.418], [0.227, 0.651, 5.966], [0.451, 7.987, 6.807], [4.494, 1.259, 5.503], [0.316, 3.397, 14.595], [9.007, 10.339, 9.712], [8.416, 4.469, 9.971], [2.827, 8.325, 9.425], [1.533, 1.544, 9.903], [6.38, 7.207, 11.614], [8.563, 2.838, 6.043], [0.396, -0.126, 11.674], [8.208, 5.837, 6.013], [7.218, 1.859, 9.814], [2.876, 1.287, 7.59], [5.092, 9.44, 12.154], [8.455, 3.114, 7.657], [5.592, 3.574, 5.909], [1.452, 5.743, 12.607], [9.53, 8.482, 6.253], [0.432, 0.506, 7.582], [6.58, 5.996, 5.966], [1.726, 0.815, 5.304], [1.91, 7.656, 10.64], [4.114, 5.325, 6.9], [0.811, 6.047, 8.593], [7.326, 1.817, 5.628], [7.962, 7.594, 11.444], [8.326, 8.734, 12.512], [4.513, 0.444, 11.815], [4.96, 7.962, 11.491], [1.43, 6.865, 7.341], [8.438, 1.1, 10.558], [1.761, 5.754, 6.19], [9.423, 3.991, 13.943], [0.555, 4.135, 10.218], [8.563, 4.352, 5.358], [3.87, 6.946, 12.21], [5.712, 1.647, 7.742], [4.358, 8.201, 9.977], [5.797, 2.002, 6.171], [9.526, 0.423, 14.257], [2.737, 7.598, 7.971], [9.898, 2.016, 5.662], [8.75, 2.438, 21.68], [10.224, 9.437, 23.064], [7.345, 9.34, 17.674], [10.226, 2.437, 23.064], [2.387, 7.687, 21.961], [10.104, 7.491, 19.108], [1.02, 4.185, 23.432], [3.5, 5.937, 21.677], [9.391, 7.266, 16.26], [6.221, 5.939, 21.483], [9.079, 0.688, 23.493], [3.828, 4.187, 23.491], [8.748, 5.94, 21.681], [4.139, 0.847, 16.026], [6.099, 2.555, 19.393], [5.838, -0.211, 16.52], [1.019, 7.688, 23.435], [10.248, 4.104, 19.2], [6.22, 9.437, 21.484], [10.735, 1.556, 15.661], [1.219, 1.763, 17.501], [0.717, 5.787, 19.413], [0.973, 2.436, 21.476], [6.268, 0.687, 23.44], [3.502, 2.437, 21.676], [9.079, 7.689, 23.493], [4.974, 2.436, 23.067], [7.522, 7.749, 19.868], [7.637, 0.688, 21.968], [3.826, 0.688, 23.49], [7.322, 6.523, 17.487], [10.038, 0.54, 19.568], [7.639, 4.188, 21.967], [7.909, 0.673, 12.009], [6.268, 9.386, 19.427], [0.816, 9.47, 19.274], [0.971, 9.436, 21.478], [7.37, 4.184, 19.842], [0.971, 5.938, 21.478], [9.08, 4.19, 23.492], [6.492, 6.026, 19.317], [7.635, 7.688, 21.97], [2.389, 4.185, 21.961], [4.126, 2.377, 18.975], [4.457, 2.432, 14.677], [3.157, 1.021, 17.863], [2.104, 0.75, 19.788], [4.971, 9.437, 23.068], [2.163, 7.72, 19.766], [5.816, 3.586, 15.349], [2.306, 4.16, 19.752], [3.295, 7.66, 17.918], [2.388, 0.688, 21.961], [10.224, 5.938, 23.064], [2.033, 7.653, 16.117], [6.268, 4.186, 23.437], [3.233, 3.183, 16.733], [4.972, 5.936, 23.067], [6.223, 2.436, 21.483], [7.47, 2.839, 16.172], [5.202, 4.538, 18.84], [6.494, 1.873, 17.583], [3.826, 7.687, 23.489], [4.869, -0.181, 18.349], [1.019, 0.688, 23.432], [7.03, 0.722, 19.918], [7.014, 6.478, 14.996], [10.261, 9.333, 17.398], [10.985, 2.208, 19.412], [3.499, 9.437, 21.677], [8.748, 9.438, 21.68], [6.267, 7.687, 23.442], [2.913, 0.295, 11.839], [4.967, 8.482, 16.312], [10.237, 6.62, 13.035], [5.7, 6.803, 16.168], [5.026, 7.571, 19.099], [8.779, 8.103, 17.876], [1.322, -0.146, 15.367], [10.662, 8.212, 13.862], [1.673, 3.84, 13.167], [2.116, 5.863, 17.965], [9.719, 4.125, 12.373], [0.636, 8.682, 15.771], [9.135, 1.765, 16.599], [6.753, 0.938, 15.105], [7.886, 1.121, 13.704], [9.351, 5.577, 14.369], [2.374, 9.535, 17.913], [4.291, 5.973, 16.98], [9.823, 9.675, 12.89], [3.238, 3.744, 13.948], [4.987, 1.478, 12.97], [3.459, 4.352, 18.088]]}, "run_times": ["melt and quench of 2 cells with the learned potential PET-MAD, 64 runs (166 atoms): 2,062 to 4,913 s each on 4 vCPUs (AMD EPYC, Intel Xeon).", "r²SCAN relaxation, 128 runs (166 atoms): 105 to 1,262 s each on 16 vCPUs (AMD EPYC, Intel Xeon).", "HSE06 single point, 4 runs (166 atoms): 441 to 734 s each on 16 vCPUs (AMD EPYC)."]}